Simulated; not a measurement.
{"formula": "Pt8In2As", "space_group": "P4/mmm", "property": "surface energy and work function", "of": {"face": "(1 0 0)", "terminations": ["Pt5As, with Pt3In2 at 2.00 Å beneath it as cut", "Pt3In2, with Pt5As at 2.00 Å beneath it as cut"]}, "method": {"name": "r²SCAN on a slab", "program": "dft", "known_error": "In our r²SCAN tests, work functions were 0.2 eV too low on average and up to 0.7 (37 faces of 16 crystals), and five elements' mean surface energies within 21% of measurement; compounds' are untested."}, "notes": ["The surface stress is rough: in our test on one face of a metal, it went from 0.8 to 1.9 N/m with the mesh and the thickness.", "The cut breaks 22.3 Pt–Pt (2.83 to 2.87 Å), 17.8 Pt–In (2.83 to 2.86 Å) and 4.5 Pt–As (2.52 Å) bonds per nm², for the two new faces together.", "The slab's two sides differ, so its energy and stress are their means, and any pair of numbers is in the order of the terminations.", "The slab is bare and stoichiometric. A learned potential (PET-OMat) chose its cut and starting positions, from which r²SCAN relaxed it, with its middle held. A reconstruction may have been missed, and no other thickness was tried.", "The values leave out spin–orbit coupling."], "structure": {"cell": {"a": 4.008, "c": 11.182}, "sites": [["Pt", "2e", 0, 0.5, 0.5], ["Pt", "2g", 0, 0, 0.3206], ["Pt", "4i", 0, 0.5, 0.1373], ["In", "2h", 0.5, 0.5, 0.3194], ["As", "1a", 0, 0, 0]], "relaxed_in": "r²SCAN", "starting_structure": "a calculated one from the Materials Project", "slab": {"atoms": 33, "thickness_A": 12.0, "surface_cell": {"a": 4.01, "b": 11.18, "gamma": 90.0}}}, "values": {"mean_surface_energy_J_per_m2": 1.68, "work_function_eV": [5.34, 4.49], "mean_tensile_surface_stress_averaged_over_directions_N_per_m": 1.9, "outer_atoms_move_out_from_slab_middle_A": [{"Pt": -0.11, "As": 0.09}, {"Pt": -0.11, "In": 0.17}]}, "ground_state": {"method": "r²SCAN", "program": "dft", "energy_above_hull_meV_per_atom": 0, "magnetic_order": "none"}, "run_times": {"this_property": ["The learned potential PET-OMat, first guess at the structure, which DFT may not use (11 atoms): 7 s on 4 vCPUs (Intel Xeon).", "The learned potential PET-OMat, screening and relaxations of candidate slabs, 3 runs (at most 112 atoms): from 29 s (1 face) to 5.0 min (13 faces) on 16 vCPUs (AMD EPYC), summing to 6.7 min.", "r²SCAN relaxation in a fixed cell, 4 runs (cell with vacuum): from 17 s (22 atoms, 49 k-points, 4 steps) to 2.2 min (66 atoms, 20 k-points, 5 steps) on 16 vCPUs (AMD EPYC), summing to 5.1 min.", "r²SCAN single point, 8 runs: from 22 s (11 atoms, 1,190 k-points) to 1.7 min (66 atoms, 35 k-points, cell with vacuum) on 16 vCPUs (AMD EPYC), summing to 7.1 min.", "Together these used 5.0 vCPU-hours.", "These runs were for 4 cuts of its faces together."]}}